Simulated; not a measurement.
{"material": "amorphous Al₈₄Hf₁₆ oxide", "nominal_atomic_percent": {"Al": 32.56, "Hf": 6.2, "O": 61.24}, "how_its_cells_were_made": "The learned potential PET-MAD-S 1.6 cooled 6 melts of about 98 atoms (starting temperature 3100 to 3500 K) at 68 to 77 K/ps, with its pressure corrected to DFT's, to 45% of their starting temperature, and then to 300 K in a few ps. VASP, in r²SCAN+rVV10 without spin, then relaxed each glass's atoms and volume at 0 K. Springs kept the hot anions from pairing. So fast a quench leaves more disorder than a real glass has, and the composition may really crystallise or unmix.", "cell": "Number 3 of 6. One cell's values scatter about the glass's.", "atoms_in_the_cell": {"Al": 32, "Hf": 6, "O": 60}, "structure": {"method": "A learned potential's quench, last relaxed in r²SCAN+rVV10 by our DFT code.", "cubic_cell_side_angstrom": 10.151, "positions_angstrom": {"Al": [[3.91, 9.8, 2.16], [10.11, 6.59, 4.85], [9.62, 0.83, 7.97], [7.75, 8.76, 2.48], [0.4, 4.18, 7.22], [9.83, 6.93, 2.0], [4.39, 5.3, 6.17], [6.59, 0.49, 7.45], [2.61, 3.2, 4.86], [2.72, 8.53, 8.45], [2.94, 6.39, 4.25], [4.76, 6.52, 9.02], [0.14, 1.57, 5.01], [7.52, 6.34, 7.23], [2.62, 4.22, 2.03], [5.03, 6.66, 1.92], [8.59, 1.31, 0.9], [5.3, 9.62, 9.52], [0.17, 4.74, 0.11], [7.47, 6.17, 3.35], [6.69, 0.92, 3.21], [1.35, 0.29, 0.25], [0.94, 9.81, 2.63], [2.92, 4.6, 9.13], [5.6, 7.9, 6.14], [8.42, 8.48, 9.48], [10.1, 7.51, 7.59], [5.29, 3.61, 3.41], [8.28, 9.04, 5.48], [2.23, 7.38, 0.94], [4.34, 0.32, 4.99], [7.92, 3.17, 8.43]], "Hf": [[7.33, 3.4, 5.62], [2.54, 1.64, 7.45], [4.8, 2.35, 10.08], [9.63, 3.82, 3.16], [7.05, 4.37, 0.92], [1.6, 9.1, 5.71]], "O": [[5.54, 9.68, 6.12], [2.01, 8.87, 9.98], [1.6, 7.33, 4.76], [2.92, 9.79, 7.19], [5.5, 4.33, 5.24], [5.06, 0.27, 3.36], [8.4, 2.83, 1.81], [1.09, 2.72, 4.03], [9.39, 2.85, 7.37], [3.1, 6.32, 9.87], [7.5, 4.64, 7.26], [2.93, 4.93, 5.22], [4.01, 5.27, 7.88], [4.38, 6.96, 5.3], [5.13, 0.89, 8.49], [8.87, 7.45, 3.55], [8.5, 1.5, 9.3], [9.77, 8.19, 5.93], [8.7, 4.3, 9.73], [3.25, 5.9, 2.54], [5.7, 2.94, 1.7], [0.64, 6.36, 0.6], [1.08, 8.12, 2.22], [0.91, 3.87, 1.53], [1.19, 1.26, 8.98], [8.86, 2.43, 4.6], [3.02, 9.48, 4.37], [3.49, 2.9, 8.58], [1.68, 3.2, 6.48], [3.53, 3.33, 3.29], [9.8, 9.19, 8.61], [10.08, 0.44, 1.31], [7.31, 7.51, 5.76], [7.36, 0.28, 1.68], [5.99, 5.19, 2.76], [3.56, 1.79, 5.58], [0.46, 5.57, 3.46], [8.2, 4.94, 4.43], [6.43, 7.56, 2.71], [6.38, 3.35, 9.44], [2.33, 0.41, 1.82], [4.39, 8.29, 8.89], [1.67, 7.64, 7.42], [8.22, 0.08, 6.78], [6.87, 2.2, 7.13], [5.75, 6.07, 0.32], [8.64, 8.12, 1.05], [3.92, 8.09, 1.68], [4.68, 0.4, 0.72], [10.04, 5.76, 6.51], [7.67, 9.77, 4.01], [5.86, 6.83, 7.56], [8.6, 7.02, 8.43], [3.47, 3.86, 0.56], [6.34, 2.35, 4.12], [8.51, 5.51, 1.93], [6.93, 9.3, 9.0], [1.16, 4.52, 8.8], [0.36, 10.13, 4.21], [0.68, 0.76, 6.51]]}}, "density": {"method": "The volume that VASP's r²SCAN+rVV10 gave after the learned potential's quench.", "known_error": "It was 4% from the measured density (root mean square) in 45 oxide glasses and dense films.", "g_per_cm3": 4.6}, "thermal_conductivity": {"method": "Calculated by the harmonic theory of Allen and Feldman, in r²SCAN+rVV10 without spin, by our plane-wave PAW DFT code. That relaxed the cell's atoms again at its volume, to 0.003 eV/Å, and found its force constants by perturbation theory, at 500 eV and Γ. They were interpolated to 4×4×4 wavevectors, with the long-ranged forces of the Born charges. A mode's diffusivity sums its couplings to the others by the heat flux, and we gave that sum's delta function a Gaussian's standard deviation of 1.5 meV, which is four spacings of the lower half of the modes. The modes have Bose–Einstein statistics, and the structure is frozen at every temperature. Anharmonicity, the long free paths of sound waves, any electrons' heat and a film's interfaces are left out.", "known_error": "It usually reads low, and it failed its check on films. For about 55 bulk oxide glasses at room temperature, it gave a median 0.8 of the measured value, and 0.65 to 1.1 for eight in ten. About a quarter of those were measured as diffusivities, which we multiplied by our own heat capacities. For 19 oxide and nitride films the median was 0.8 too, but that range was 0.5 to 1.6, and it predicted the changes between one laboratory's films no better than assuming none. In–Zn and In–Ga–Zn oxides read 0.45 to 0.75, and no oxide of Hf or Zr could be checked. Other temperatures are nearly unchecked, and the cold values can be much lower still, as Si₃N₄'s was at 100 K.", "at_300_k_w_per_m_k": 1.26, "along_x_y_and_z_at_300_k_w_per_m_k": [1.33, 1.13, 1.31], "by_temperature_w_per_m_k": {"100 K": 0.457, "150 K": 0.735, "200 K": 0.96, "250 K": 1.13, "300 K": 1.26, "400 K": 1.42, "500 K": 1.52, "600 K": 1.57}}, "dielectric_response": {"method": "Perturbation theory in r²SCAN+rVV10 by our DFT code, on a shifted 2×2×2 mesh, with the ions' part from the harmonic modes at Γ. One soft mode can dominate that part in a cell.", "known_error": "These weren't themselves checked against measurements. In 356 oxide cells both constants were a median 2% above those of a method in VASP, whose static constant erred by about 25% against measured oxides. That one was 1.6 to 1.8 times too high for five of nine films with much La or Zr, and only 0.4 to 0.6 of the four highest measured constants, those of Nb₂O₅, SrTa₂O₆, LaLuO₃ and a bismuth borate.", "electronic_dielectric_constant": 3.16, "static_dielectric_constant": 10.5, "mean_born_charges_e": {"Al": 2.86, "Hf": 4.45, "O": -1.97}}, "run_times": ["r²SCAN+rVV10 relaxation, perturbation theory with a field and Allen–Feldman sums in our DFT code (98 atoms): 382 s on 16 vCPUs (AMD EPYC)."]}